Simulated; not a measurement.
{"series": "Capture at the (0/-1) level of F_i in wurtzite GaN, alone and with a neighbouring defect", "what_changes": "the neighbour", "about": "These values are gathered from the members' own records, and the series may have further members that aren't given here. A pair of members is compared in the methods that have both. The methods disagree on it if two put it in opposite orders, each by more than any stated margin, and it's otherwise too close to tell if one is within that margin. Signs are counted likewise. A percentage is null where the mean size is within the margin. Agreement between methods doesn't show that they're right.", "quantities": [{"quantity": "the level above the valence band, in eV", "methods_and_checks": ["DFT, in supercells of 120 to 224 sites, with the screened hybrid HSE06, r²SCAN with 1/ε∞ of exact exchange (DD-r²SCAN), the middle-range hybrid HISS and plain r²SCAN. Each has its own band edges and its own curves, along the line between the two charges' minima. A small v is a vacancy. HSE06's levels passed their lab check, missing 55 measured ones, mostly in Si, Ge and GaN, by 0.13 eV on average (10% of the gap), while HISS's and r²SCAN's failed it. HSE06's differences within a host missed by 0.14 eV, nearly their own mean size, its only three in oxides were about 0.4 eV too shallow, and no gate oxide or silicon nitride was checked."], "members": [{"member": "F_i", "note": "0 is never the stable charge.", "DD-r²SCAN": 0.96, "HISS": 1.16}, {"member": "v_Ga–F_i", "note": "Its own record has further notes. The search for starts, in HSE06 or r²SCAN, met a state well under its own lowest v_Ga–F_i(0), at this charge or another, in which the host had rearranged further or another defect had formed. That state wasn't taken as a start."}, {"member": "Li_Ga–F_i", "note": "Its own record has further notes. The search for starts, in HSE06 or r²SCAN, met a state well under its own lowest Li_Ga–F_i(0), at this charge or another, in which the host had rearranged further or another defect had formed. That state wasn't taken as a start.", "DD-r²SCAN": 1.32, "HISS": 1.47, "r²SCAN": 0.54}, {"member": "Be_Ga–F_i", "note": "Its own record has further notes.", "HISS": 1.89, "r²SCAN": 0.86}, {"member": "F_i–F_i", "note": "0 is never the stable charge. Its own record has further notes.", "DD-r²SCAN": 1.44, "HISS": 1.92, "r²SCAN": 0.59}, {"member": "Mg_Ga–F_i", "note": "Its own record has further notes.", "DD-r²SCAN": 1.25, "HISS": 1.57, "r²SCAN": 0.51}, {"member": "Al_Ga–F_i", "note": "0 is never the stable charge. Its own record has further notes.", "DD-r²SCAN": 0.97, "HISS": 1.17}, {"member": "P_N–F_i", "note": "0 is never the stable charge."}, {"member": "Ca_Ga–F_i", "note": "Its own record has further notes.", "DD-r²SCAN": 1.13, "HISS": 1.25}, {"member": "Sc_Ga–F_i", "note": "0 is never the stable charge.", "DD-r²SCAN": 0.77, "HISS": 0.92, "r²SCAN": 0.02}, {"member": "Mn_Ga–F_i", "note": "Its own record has further notes.", "DD-r²SCAN": 1.23, "r²SCAN": 0.98}, {"member": "Fe_Ga–F_i", "note": "Its own record has further notes. The search for starts, in HSE06 or r²SCAN, met a state well under its own lowest Fe_Ga–F_i(0), at this charge or another, in which the host had rearranged further or another defect had formed. That state wasn't taken as a start.", "DD-r²SCAN": 1.05, "r²SCAN": 0.98}, {"member": "Zn_Ga–F_i", "note": "Its own record has further notes.", "DD-r²SCAN": 1.25, "HISS": 1.57, "r²SCAN": 0.52}, {"member": "As_N–F_i", "note": "0 is never the stable charge. Its own record has further notes.", "DD-r²SCAN": 1.63, "r²SCAN": 0.97}, {"member": "In_Ga–F_i", "note": "0 is never the stable charge. Its own record has further notes.", "DD-r²SCAN": 0.88, "HISS": 1.09, "r²SCAN": 0.06}]}, {"quantity": "the mean of the two charges' relaxation energies, in eV", "methods_and_checks": ["DFT, in supercells of 120 to 224 sites, with the screened hybrid HSE06, r²SCAN with 1/ε∞ of exact exchange (DD-r²SCAN), the middle-range hybrid HISS and plain r²SCAN. Each has its own band edges and its own curves, along the line between the two charges' minima. A small v is a vacancy. These missed their lab check: 20 in HSE06, mostly in GaN, were too large by 0.17 eV on average (53% of their mean), as an offset and not a factor, though changes within a host were good to 28%."], "members": [{"member": "F_i", "note": "0 is never the stable charge. HSE06's, DD-r²SCAN's, HISS's and r²SCAN's rest on an extended curve.", "HISS": 1.84}, {"member": "v_Ga–F_i", "note": "Its own record has further notes.", "DD-r²SCAN": 0.63}, {"member": "Li_Ga–F_i", "note": "Its own record has further notes. r²SCAN's rests on an extended curve.", "DD-r²SCAN": 0.76, "HISS": 0.88, "r²SCAN": 0.51}, {"member": "Be_Ga–F_i", "note": "Its own record has further notes. HSE06's, DD-r²SCAN's, HISS's and r²SCAN's rest on an extended curve.", "DD-r²SCAN": 2.57, "HISS": 3.0, "r²SCAN": 1.99}, {"member": "F_i–F_i", "note": "0 is never the stable charge. Its own record has further notes. HSE06's, DD-r²SCAN's, HISS's and r²SCAN's rest on an extended curve."}, {"member": "Mg_Ga–F_i", "note": "Its own record has further notes. HSE06's, DD-r²SCAN's, HISS's and r²SCAN's rest on an extended curve. In r²SCAN the relaxation energy of Mg_Ga–F_i(0) is from a calculated point that the curves leave out, where the carrier has partly spread.", "DD-r²SCAN": 3.02, "HISS": 3.5}, {"member": "Al_Ga–F_i", "note": "0 is never the stable charge. Its own record has further notes. HSE06's, DD-r²SCAN's, HISS's and r²SCAN's rest on an extended curve.", "HISS": 1.95}, {"member": "P_N–F_i", "note": "0 is never the stable charge. r²SCAN's rests on an extended curve.", "DD-r²SCAN": 0.85, "HISS": 0.97}, {"member": "Ca_Ga–F_i", "note": "Its own record has further notes. r²SCAN's rests on an extended curve.", "HISS": 0.89, "r²SCAN": 0.49}, {"member": "Sc_Ga–F_i", "note": "0 is never the stable charge. HSE06's, DD-r²SCAN's, HISS's and r²SCAN's rest on an extended curve.", "HISS": 1.68}, {"member": "Mn_Ga–F_i", "note": "Its own record has further notes.", "HISS": 0.63, "r²SCAN": 0.54}, {"member": "Fe_Ga–F_i", "note": "Its own record has further notes.", "DD-r²SCAN": 0.61, "r²SCAN": 0.61}, {"member": "Zn_Ga–F_i", "note": "Its own record has further notes. HSE06's, DD-r²SCAN's, HISS's and r²SCAN's rest on an extended curve.", "DD-r²SCAN": 2.83, "HISS": 3.34, "r²SCAN": 2.21}, {"member": "As_N–F_i", "note": "0 is never the stable charge. Its own record has further notes.", "HISS": 0.87, "r²SCAN": 0.65}, {"member": "In_Ga–F_i", "note": "0 is never the stable charge. Its own record has further notes. HSE06's, DD-r²SCAN's, HISS's and r²SCAN's rest on an extended curve.", "HISS": 1.92}]}, {"quantity": "the classical barrier to capturing an electron, in eV, where the level is in the gap and the curves give one under 2.5", "methods_and_checks": ["DFT, in supercells of 120 to 224 sites, with the screened hybrid HSE06, r²SCAN with 1/ε∞ of exact exchange (DD-r²SCAN), the middle-range hybrid HISS and plain r²SCAN. Each has its own band edges and its own curves, along the line between the two charges' minima. A small v is a vacancy. These missed their lab check: half of 16 in HSE06 were 0.12 to 2.3 eV where the measured activation energy is under 0.09, so a high one doesn't show that the real capture is slow."], "members": [{"member": "F_i", "note": "0 is never the stable charge.", "r²SCAN": 0.04}, {"member": "v_Ga–F_i", "note": "Its own record has further notes. HSE06's is 0.4 to 0.9, by where the extension begins. DD-r²SCAN's, HISS's and r²SCAN's rest on an extended curve. In HSE06 the range of the electron's barrier includes an extension from a point at which two orbitals seem to mix, which tends to be too high."}, {"member": "Li_Ga–F_i", "note": "Its own record has further notes."}, {"member": "Be_Ga–F_i", "note": "Its own record has further notes."}, {"member": "F_i–F_i", "note": "0 is never the stable charge. Its own record has further notes."}, {"member": "Mg_Ga–F_i", "note": "Its own record has further notes."}, {"member": "Al_Ga–F_i", "note": "0 is never the stable charge. Its own record has further notes.", "r²SCAN": 0.01}, {"member": "P_N–F_i", "note": "0 is never the stable charge."}, {"member": "Ca_Ga–F_i", "note": "Its own record has further notes. HSE06's, DD-r²SCAN's and HISS's rest on an extended curve."}, {"member": "Sc_Ga–F_i", "note": "0 is never the stable charge.", "r²SCAN": 0.06}, {"member": "Mn_Ga–F_i", "note": "Its own record has further notes."}, {"member": "Fe_Ga–F_i", "note": "Its own record has further notes."}, {"member": "Zn_Ga–F_i", "note": "Its own record has further notes."}, {"member": "As_N–F_i", "note": "0 is never the stable charge. Its own record has further notes."}, {"member": "In_Ga–F_i", "note": "0 is never the stable charge. Its own record has further notes.", "r²SCAN": 0.03}]}, {"quantity": "the classical barrier to capturing a hole, in eV, where the level is in the gap and the curves give one under 2.5", "methods_and_checks": ["DFT, in supercells of 120 to 224 sites, with the screened hybrid HSE06, r²SCAN with 1/ε∞ of exact exchange (DD-r²SCAN), the middle-range hybrid HISS and plain r²SCAN. Each has its own band edges and its own curves, along the line between the two charges' minima. A small v is a vacancy. These missed their lab check: half of 16 in HSE06 were 0.12 to 2.3 eV where the measured activation energy is under 0.09, so a high one doesn't show that the real capture is slow."], "members": [{"member": "F_i", "note": "0 is never the stable charge. HSE06's, DD-r²SCAN's, HISS's and r²SCAN's rest on an extended curve.", "DD-r²SCAN": 0.08, "HISS": 0.07}, {"member": "v_Ga–F_i", "note": "Its own record has further notes. HSE06's is not found, as the level stops moving. HISS's and r²SCAN's rest on an extended curve. In HSE06 the carrier moves to other atoms on the way to the valence band, and the curves follow it."}, {"member": "Li_Ga–F_i", "note": "Its own record has further notes. HSE06's, DD-r²SCAN's, HISS's and r²SCAN's rest on an extended curve.", "r²SCAN": 0.02}, {"member": "Be_Ga–F_i", "note": "Its own record has further notes.", "DD-r²SCAN": 0.0, "HISS": 0.02, "r²SCAN": 0.05}, {"member": "F_i–F_i", "note": "0 is never the stable charge. Its own record has further notes. r²SCAN's rests on an extended curve."}, {"member": "Mg_Ga–F_i", "note": "Its own record has further notes."}, {"member": "Al_Ga–F_i", "note": "0 is never the stable charge. Its own record has further notes. HSE06's, DD-r²SCAN's, HISS's and r²SCAN's rest on an extended curve."}, {"member": "P_N–F_i", "note": "0 is never the stable charge. HSE06's, DD-r²SCAN's and r²SCAN's rest on an extended curve.", "r²SCAN": 0.03}, {"member": "Ca_Ga–F_i", "note": "Its own record has further notes. HSE06's, DD-r²SCAN's, HISS's and r²SCAN's rest on an extended curve.", "DD-r²SCAN": 0.08, "HISS": 0.06, "r²SCAN": 0.0}, {"member": "Sc_Ga–F_i", "note": "0 is never the stable charge. HSE06's, DD-r²SCAN's, HISS's and r²SCAN's rest on an extended curve.", "DD-r²SCAN": 0.05, "HISS": 0.04}, {"member": "Mn_Ga–F_i", "note": "Its own record has further notes. HSE06's, DD-r²SCAN's, HISS's and r²SCAN's rest on an extended curve."}, {"member": "Fe_Ga–F_i", "note": "Its own record has further notes. HSE06's, DD-r²SCAN's, HISS's and r²SCAN's rest on an extended curve.", "HISS": 0.05, "r²SCAN": 0.09}, {"member": "Zn_Ga–F_i", "note": "Its own record has further notes."}, {"member": "As_N–F_i", "note": "0 is never the stable charge. Its own record has further notes. HSE06's, DD-r²SCAN's, HISS's and r²SCAN's rest on an extended curve."}, {"member": "In_Ga–F_i", "note": "0 is never the stable charge. Its own record has further notes. HSE06's, DD-r²SCAN's, HISS's and r²SCAN's rest on an extended curve.", "DD-r²SCAN": 0.08}]}]}